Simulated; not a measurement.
{"series": "Guests making the same hops into vacancies of amorphous Ni₅₀Zr₅₀, in which only the guest changes", "guest": "Zr", "host": "amorphous Ni₅₀Zr₅₀", "what": "One Zr atom on a site of Ni or Zr, hopping into a vacancy of that site's element beside it. A real glass needn't diffuse by vacancies, which can close up, above all when it's warm.", "method": "Plane-wave PAW DFT in our DFT code, in neutral cells at the host's own lattice, with a Gaussian smearing of 0.1 eV and no vibrational terms. r²SCAN relaxed the atoms to about 0.025 eV/Å, and ran climbing-image elastic bands to 0.06, at the one k-point (¼, ¼, ¼) and without the program's default test that a top has only one unstable direction. Its energies are single points with a search for lower electronic states, on a shifted 2×2×2 mesh, with a smooth cutoff centred on 510 eV, and are extrapolated to no smearing. PBEsol and RPBE have the same structures, scaled to the host's volume in that functional, with no relaxation or search of their own, so a very low barrier can come out negative. They start from r²SCAN's state, or for a foreign guest from V to Ni afresh, with a moment on it.", "search": "The learned potential PET-MAD-S 1.6 tried 96 random vacancies, each with up to three of its nearest like atoms. 54 stayed open at both ends of a hop with a barrier, and each took its easiest such hop. r²SCAN ran 12 of them for the host's own atom, and these are among those that it confirmed. So they aren't a fair sample of all its sites, and probably favour that atom over a guest. A guest starts from that atom's band. The potential also relaxed three bowed paths for it, and r²SCAN ran the lowest that went another way, if that was about as low. Other neighbours' hops, and the vacancy's way back round the guest, weren't tried.", "definitions": "The substitution energy is that of exchanging a host atom for the guest, with both elements as reservoirs. It and the binding count from any lower state to which the host relaxed once its atom was put back (host_settled_by_eV). A vacancy's formation energy is against its own element too. The binding is positive where the guest makes the vacancy cheaper to form. The barrier is the path's top over its start. The activation over the host's own atom is the guest's barrier, less that atom's on the same hop and less the binding. An element's reference is its crystal, relaxed in each functional: hexagonal close-packed Zr; face-centred cubic Ni (μB an atom: 0.7 in r²SCAN, 0.6 in PBEsol, 0.7 in RPBE). A rate is (kT/h) exp(−barrier/kT), with that prefactor assumed, for a guest that is already at the start. It ignores the hop back, and so is no rate of diffusion. Neighbours lie within 0.45 Å of the sum of the two covalent radii. Charges and volumes are Bader's, and are null where the program warned of unstable basins at or beside the guest, and for Be, whose charges proved erratic. Moments are Hirshfeld's, and in a host that is otherwise no magnet a small one on the cell alone may be an artefact. atoms_near lists those within 3.6 Å of the guest, by their x, y and z from it in Å. band is at the one k-point, and gives each image's distance of the guest from its start in Å, and its energy in eV. Of the other bands, an unfinished one was usually stopped as too high, so its top is no saddle, and one to no well ends under 0.05 eV below its top. band's_warnings are the program's own codes. estimated_change_at_a_relaxed_volume_eV comes from the pressures and the bulk modulus, and isn't included in any value.", "lab_check": "This missed its check. In 14 cases in glasses of metals alone, changes between guests in the main method's mean activation over the host's own atom were set against those in measured activation energies of diffusion (Hahn et al., 1987; Dörner and Mehrer, 1991; Sharma et al., 1994; Faupel et al., 2003). They were off by a mean of 0.28 eV, or 99% of their measured size, and 3 of the 6 over 0.3 eV had the right sign. No barrier, binding, substitution energy or vacancy's energy was checked by itself.", "known_errors": "Sites differ, and one guest's barriers in one host scatter by a median 60% of their mean. A missed path leaves a barrier too high. Twice as many bowed paths from another seed moved 48 barriers by a mean of 0.000 eV (0.0% of their mean size). Going from the one k-point to the mesh moved 1309 barriers of voids and vacancies by a mean of 0.05 eV (5% of their mean size), and a 3×3×3 mesh then moved 16 voids' barriers by a mean of 0.02 eV (1% of their mean size). VASP's r²SCAN, on the same structures, differed from 23 barriers by a mean of 0.005 eV (0.5% of their mean size). The test of a top's order left 13 voids' barriers unchanged, 12 of them in metallic glasses. Three more, in trial cells of nitrides, gave no comparison, as the repeat found a lower start. No larger cell was tried.", "the_host": {"cells": "3 periodic cells with no surface, chosen from four or five for a low energy and no strong Bragg peak, though so small a cell can be partly ordered or demixed. Learned potentials quenched them from the melt (NEP89, under 1 GPa, at about 1, 20 and 30 K/ps). The learned PET-MAD-S 1.6 annealed each briefly and kept whichever of 380 or more local disturbances, swaps of unlike atoms among them, lowered it, and r²SCAN relaxed it to about zero stress. Such a glass can still settle further, and a deposited film can be more porous, less pure or crystalline.", "atoms_in_a_cell": {"Ni": 50, "Zr": 50}, "in_r²SCAN_without_spin": {"density_g_cm3": 7.52, "one_cell's_rough_bulk_modulus_GPa": 140, "states_at_the_Fermi_level_per_eV_and_atom": 0.84, "mean_Bader_charges_e": {"Ni": -1.28, "Zr": 1.28}}}, "over_the_hops": {"on_Ni_sites": {"substitution_energy_eV": {"count": 2, "mean": {"r²SCAN": 1.84, "PBEsol": 1.71, "RPBE": 1.8}, "r²SCAN's_range": [1.61, 2.06], "r²SCAN's_standard_error": 0.22, "methods'_agreement_beyond_0.05_eV": {"on_each_member's_sign": {"agree": 2, "disagree": 0}, "on_each_pair's_order": {"agree": 1, "disagree": 0}}}, "binding_to_the_vacancy_eV": {"count": 1, "mean": {"r²SCAN": 0.09, "PBEsol": -0.01, "RPBE": 0.05}, "methods'_agreement_beyond_0.05_eV": {"on_each_member's_sign": {"agree": 0, "disagree": 0, "too_close_to_tell": 1}}}, "barrier_eV": {"count": 1, "mean": {"r²SCAN": 0.06, "PBEsol": 0.11, "RPBE": 0.07}, "methods'_agreement_beyond_0.05_eV": {"on_each_member's_sign": {"agree": 1, "disagree": 0}}}, "activation_over_the_host's_own_atom_eV": {"count": 1, "mean": {"r²SCAN": -0.62, "PBEsol": -0.47, "RPBE": -0.55}, "methods'_agreement_beyond_0.05_eV": {"on_each_member's_sign": {"agree": 1, "disagree": 0}}}}, "on_Zr_sites": {"barrier_eV": {"count": 2, "mean": {"r²SCAN": 0.15, "PBEsol": 0.18, "RPBE": 0.17}, "r²SCAN's_range": [0.14, 0.15], "r²SCAN's_standard_error": 0.01, "methods'_agreement_beyond_0.05_eV": {"on_each_member's_sign": {"agree": 2, "disagree": 0}, "on_each_pair's_order": {"agree": 0, "disagree": 0, "too_close_to_tell": 1}}}}}, "hops": [{"hop": 1, "cell": 1, "between_sites_of": "Ni", "no_barrier": "From both sites the guest relaxed to within 1 Å of one place, so it makes no hop between them.", "left_the_site": "With no vacancy beside it, the guest slid 1.0 Å off the site.", "no_binding": "Beside the vacancy the guest led to an arrangement that is lower for the host's own atom too, and that gain would count as binding.", "doubts": ["At the start, the guest lies over 1 Å from its place in the hop of the host's own atom."], "substitution_energy_eV": {"r²SCAN": 1.61, "PBEsol": 1.57, "RPBE": 1.65}, "barrier_of_the_host's_own_atom_eV": {"r²SCAN": 0.18, "PBEsol": 0.24, "RPBE": 0.22}, "vacancy's_formation_energy_with_no_guest_eV": {"r²SCAN": 1.71, "PBEsol": 1.78, "RPBE": 1.68}, "in_r²SCAN": {"with_no_vacancy": {"distance_from_the_site_Å": 1.0, "neighbours": {"Ni": {"count": 4, "shortest_Å": 2.53, "mean_Å": 2.69}, "Zr": {"count": 9, "shortest_Å": 2.94, "mean_Å": 3.27}}, "charge_e": 0.82, "volume_Å³": 17.9, "moment_μB": 0.0}, "at_the_start": {"neighbours": {"Ni": {"count": 3, "shortest_Å": 2.55, "mean_Å": 2.85}, "Zr": {"count": 10, "shortest_Å": 2.97, "mean_Å": 3.31}}, "charge_e": 0.54, "volume_Å³": 20.7, "moment_μB": 0.0, "atoms_near": "Ni -0.93 -2.26 0.76; Ni 0.11 2.74 1.15; Zr -1.04 -1.84 -2.08; Zr -0.48 -0.28 2.93; Zr 2.04 2.16 -0.45; Ni 1.82 1.19 2.10; Zr 0.13 1.09 -2.92; Zr -2.35 2.07 0.96; Zr 3.24 -0.72 0.36; Zr 1.56 -2.82 -0.93; Zr -3.43 -0.68 0.29"}}}, {"hop": 2, "cell": 1, "between_sites_of": "Zr", "barrier_eV": {"r²SCAN": 0.15, "PBEsol": 0.15, "RPBE": 0.18}, "end_over_start_eV": {"r²SCAN": -0.54, "PBEsol": -0.68, "RPBE": -0.61}, "vacancy's_formation_energy_with_no_guest_eV": {"r²SCAN": 2.95, "PBEsol": 3.17, "RPBE": 2.8}, "log10_of_the_hop's_rate_per_s": {"100 °C": {"r²SCAN": 10.8, "PBEsol": 10.8, "RPBE": 10.5, "spread": 0.3}, "400 °C": {"r²SCAN": 12.0, "PBEsol": 12.0, "RPBE": 11.8, "spread": 0.2}}, "in_r²SCAN": {"at_the_start": {"neighbours": {"Ni": {"count": 5, "shortest_Å": 2.49, "mean_Å": 2.68}, "Zr": {"count": 7, "shortest_Å": 3.08, "mean_Å": 3.35}}, "charge_e": 1.26, "volume_Å³": 17.1, "moment_μB": 0.0, "atoms_near": "Ni -2.49 -0.02 -0.08; Ni 1.10 2.25 -0.42; Ni 2.21 0.36 1.21; Ni 0.86 -1.96 -1.53; Zr -1.79 -2.31 -0.98; Ni 0.00 -3.09 0.80; Zr 2.79 0.12 -1.60; Zr -1.63 2.78 0.03; Zr 2.40 -2.20 0.76; Zr -1.87 -1.96 2.08; Zr 0.98 2.71 2.12; Zr 0.83 -0.28 3.49"}, "at_the_top": {"neighbours": {"Ni": {"count": 4, "shortest_Å": 2.49, "mean_Å": 2.59}, "Zr": {"count": 6, "shortest_Å": 3.01, "mean_Å": 3.38}}, "charge_e": 1.23, "volume_Å³": 17.9, "moment_μB": 0.0, "atoms_near": "Ni 1.17 2.14 0.48; Ni 0.86 -2.22 -0.75; Ni -2.40 -0.15 0.72; Ni 2.08 0.23 1.98; Zr 2.91 -0.05 -0.76; Zr -1.83 -2.50 -0.15; Zr -1.64 2.59 0.90"}, "moving_most_across_the_top": "the guest", "at_the_end": {"neighbours": {"Ni": {"count": 7, "shortest_Å": 2.57, "mean_Å": 2.89}, "Zr": {"count": 7, "shortest_Å": 3.24, "mean_Å": 3.38}}, "charge_e": 1.34, "volume_Å³": 16.8, "moment_μB": 0.0}, "jump_Å": 2.76, "neighbours_left_behind": 6, "other_atoms_that_moved_over_1_Å": [], "band": [[0.0, 0.0], [0.3, 0.05], [0.8, 0.14], [1.1, 0.09], [1.7, -0.14], [2.1, -0.31], [2.3, -0.38], [2.5, -0.42], [2.8, -0.45]], "moved_with_spin": false, "rise_in_the_cell's_pressure_from_start_to_top_GPa": -0.15, "estimated_change_at_a_relaxed_volume_eV": {"barrier": 0.0}}}, {"hop": 3, "cell": 2, "between_sites_of": "Zr", "barrier_eV": {"r²SCAN": 0.14, "PBEsol": 0.2, "RPBE": 0.16}, "end_over_start_eV": {"r²SCAN": -0.23, "PBEsol": -0.15, "RPBE": -0.11}, "vacancy's_formation_energy_with_no_guest_eV": {"r²SCAN": 1.67, "PBEsol": 1.68, "RPBE": 1.5}, "log10_of_the_hop's_rate_per_s": {"100 °C": {"r²SCAN": 11.0, "PBEsol": 10.2, "RPBE": 10.7, "spread": 0.8}, "400 °C": {"r²SCAN": 12.1, "PBEsol": 11.6, "RPBE": 12.0, "spread": 0.5}}, "in_r²SCAN": {"at_the_start": {"neighbours": {"Ni": {"count": 7, "shortest_Å": 2.54, "mean_Å": 2.82}, "Zr": {"count": 6, "shortest_Å": 2.84, "mean_Å": 3.19}}, "charge_e": null, "moment_μB": 0.0, "atoms_near": "Ni 0.71 -1.96 1.46; Ni 1.99 0.44 1.71; Ni 0.47 2.00 -1.69; Ni 2.46 0.71 -0.87; Zr 0.56 2.53 1.15; Ni -1.59 -2.34 -0.60; Zr 0.89 -2.37 -1.68; Zr -1.87 -0.19 -2.43; Ni 0.86 -0.14 -3.01; Ni -1.88 1.46 2.08; Zr -3.05 -0.59 0.72; Zr -2.35 2.32 -0.33"}, "at_the_top": {"neighbours": {"Ni": {"count": 6, "shortest_Å": 2.47, "mean_Å": 2.72}, "Zr": {"count": 8, "shortest_Å": 2.91, "mean_Å": 3.4}}, "charge_e": null, "moment_μB": 0.0, "atoms_near": "Ni 1.28 -1.88 0.96; Ni 2.33 0.54 1.15; Ni -1.60 1.53 1.50; Ni -1.36 -2.09 -1.24; Ni 2.40 0.64 -1.45; Ni 0.34 1.81 -2.20; Zr 1.16 2.65 0.32; Zr -3.03 -0.36 -0.06; Zr 1.21 -2.06 -2.16; Zr -1.96 2.51 -0.86; Zr -1.49 0.06 -3.03"}, "moving_most_across_the_top": "the guest", "at_the_end": {"neighbours": {"Ni": {"count": 6, "shortest_Å": 2.42, "mean_Å": 2.69}, "Zr": {"count": 6, "shortest_Å": 2.98, "mean_Å": 3.3}}, "charge_e": 1.32, "volume_Å³": 15.8, "moment_μB": 0.0}, "jump_Å": 2.21, "neighbours_left_behind": 7, "other_atoms_that_moved_over_1_Å": [], "band": [[0.0, 0.0], [0.3, 0.14], [0.8, 0.24], [1.4, 0.16], [1.8, 0.01], [2.1, -0.08], [2.2, -0.13]], "moved_with_spin": false, "rise_in_the_cell's_pressure_from_start_to_top_GPa": 0.11, "estimated_change_at_a_relaxed_volume_eV": {"barrier": 0.01}}}, {"hop": 4, "cell": 3, "between_sites_of": "Ni", "barrier_eV": {"r²SCAN": 0.06, "PBEsol": 0.11, "RPBE": 0.07}, "end_over_start_eV": {"r²SCAN": -0.52, "PBEsol": -0.38, "RPBE": -0.4}, "substitution_energy_eV": {"r²SCAN": 2.06, "PBEsol": 1.85, "RPBE": 1.94}, "binding_to_the_vacancy_eV": {"r²SCAN": 0.09, "PBEsol": -0.01, "RPBE": 0.05}, "activation_over_the_host's_own_atom_eV": {"r²SCAN": -0.62, "PBEsol": -0.47, "RPBE": -0.55}, "barrier_of_the_host's_own_atom_eV": {"r²SCAN": 0.6, "PBEsol": 0.59, "RPBE": 0.57}, "vacancy's_formation_energy_with_no_guest_eV": {"r²SCAN": 1.24, "PBEsol": 1.26, "RPBE": 1.25}, "log10_of_the_hop's_rate_per_s": {"100 °C": {"r²SCAN": 12.0, "PBEsol": 11.4, "RPBE": 11.9, "spread": 0.6}, "400 °C": {"r²SCAN": 12.7, "PBEsol": 12.3, "RPBE": 12.6, "spread": 0.4}}, "in_r²SCAN": {"with_no_vacancy": {"distance_from_the_site_Å": 0.4, "neighbours": {"Ni": {"count": 3, "shortest_Å": 2.74, "mean_Å": 3.11}, "Zr": {"count": 8, "shortest_Å": 2.77, "mean_Å": 2.93}}, "charge_e": -0.22, "volume_Å³": 21.4, "moment_μB": 0.0}, "at_the_start": {"neighbours": {"Ni": {"count": 3, "shortest_Å": 2.82, "mean_Å": 3.15}, "Zr": {"count": 8, "shortest_Å": 2.85, "mean_Å": 2.98}}, "charge_e": -0.21, "volume_Å³": 23.0, "moment_μB": 0.0, "atoms_near": "Ni -0.02 2.53 1.26; Zr 2.35 0.83 -1.39; Zr -1.80 0.84 2.05; Zr 1.08 -2.66 -0.62; Zr -0.63 2.25 -1.80; Zr -2.80 -1.11 -0.33; Zr -0.90 -2.23 1.88; Zr 2.23 0.88 1.90; Zr 0.12 -0.64 -3.07; Ni -2.37 2.21 -0.07; Ni -1.27 -2.50 -1.88; Ni 1.72 3.08 -0.46"}, "at_the_top": {"neighbours": {"Ni": {"count": 1, "shortest_Å": 2.91, "mean_Å": 2.91}, "Zr": {"count": 10, "shortest_Å": 2.66, "mean_Å": 3.17}}, "charge_e": -0.35, "volume_Å³": 24.3, "moment_μB": 0.0, "atoms_near": "Zr 1.90 1.54 1.06; Zr -1.76 -1.90 1.01; Zr -2.39 1.37 0.81; Ni -0.37 2.87 0.33; Zr 0.27 -2.38 -1.71; Zr 1.76 1.24 -2.14; Zr -2.56 -0.63 -1.73; Zr 1.35 -1.69 2.42; Zr -1.33 2.37 -2.29"}, "moving_most_across_the_top": "the guest", "at_the_end": {"neighbours": {"Ni": {"count": 3, "shortest_Å": 2.8, "mean_Å": 2.83}, "Zr": {"count": 10, "shortest_Å": 2.89, "mean_Å": 3.22}}, "charge_e": 0.4, "volume_Å³": 19.9, "moment_μB": 0.0}, "jump_Å": 3.79, "neighbours_left_behind": 7, "other_atoms_that_moved_over_1_Å": ["Ni 1.2", "Zr 1.1"], "band": [[0.0, 0.0], [0.3, 0.06], [0.7, 0.07], [1.2, 0.12], [1.6, 0.0], [2.0, -0.06], [2.8, -0.17], [3.3, -0.17], [3.6, -0.36], [3.8, -0.41]], "moved_with_spin": false, "rise_in_the_cell's_pressure_from_start_to_top_GPa": 0.16, "estimated_change_at_a_relaxed_volume_eV": {"barrier": -0.01}}}], "run_times": ["r²SCAN relaxations and elastic bands in our DFT code, for a hop into a vacancy, 3 runs (99 atoms): 35 to 52 s each on one H200.", "searches for lower electronic states, and single points in r²SCAN, PBEsol and RPBE, in our DFT code, 7 runs (99 to 100 atoms): 38 to 144 s each on one H200.", "a search for paths on the learned potential PET-MAD-S 1.6, 2 runs (99 atoms): 76 to 689 s each on 4 vCPUs (AMD EPYC).", "r²SCAN relaxations and elastic bands in our DFT code, for a hop into a vacancy, 3 runs (99 atoms): 20 to 90 s each on one H100.", "searches for lower electronic states, and single points in r²SCAN, PBEsol and RPBE, in our DFT code, 4 runs (99 to 100 atoms): 46 to 112 s each on one H100.", "r²SCAN relaxations in our DFT code, of a guest on the host's site, 2 runs (100 atoms): 346 to 564 s each on 8 vCPUs (AMD EPYC 9755, Intel Xeon 6975P-C).", "r²SCAN relaxation of an element's crystal in our DFT code, 2 runs (1 to 2 atoms): 7 to 12 s each on 8 vCPUs (AMD EPYC).", "PBEsol relaxation of an element's crystal in our DFT code, 2 runs (1 to 2 atoms): 7 to 8 s each on 8 vCPUs (AMD EPYC).", "RPBE relaxation of an element's crystal in our DFT code, 2 runs (1 to 2 atoms): 8 to 9 s each on 8 vCPUs (AMD EPYC)."]}